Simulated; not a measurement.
{"formula": "LaS2", "space_group": "P2_1/c", "property": "shifts of the vibrations at Γ with pressure", "method": {"name": "harmonic modes at Γ, from force constants by perturbation theory in r²SCAN, in cells with 2% less and more volume, with the shape and atoms relaxed", "program": "The DFT code, with our own scripts for the modes and their slopes", "known_error": "In our tests on 14 insulators without moments, half of 62 measured slopes, all under 10 cm⁻¹ per GPa, were met within 0.4, and nine in ten within 1.1."}, "notes": ["A Grüneisen parameter is −d ln ν/d ln V, and a slope is that times the frequency over the bulk modulus, both at zero pressure and 0 K.", "In our tests, two codes' Grüneisen parameters differed by up to 0.15 for lines above 170 cm⁻¹, and mostly by up to 0.4 for those from 90 to 150, and none under 90 was compared. For a line near 90 cm⁻¹ that pressure softens fast, they were −5.9 and −4.4.", "Polar modes are taken at their transverse frequencies.", "The cell's angles change too, so the axes' changes needn't add up to the volume's."], "structure": {"cell": {"a": 8.215, "b": 4.15, "c": 8.227, "beta": 90.09}, "sites": [["La", "4e", 0.2232, 0.2081, 0.3695], ["S", "4e", 0.1347, 0.7351, 0.1261], ["S", "4e", 0.4973, 0.65, 0.3954]], "relaxed_in": "r²SCAN", "starting_structure": "a calculated one from the Materials Project"}, "values": {"highest_mode_slope_cm-1_per_GPa": -1.6, "highest_mode_gruneisen_parameter": -0.27, "least_gruneisen_parameter_of_modes_from_50_cm-1": -0.27, "modes": [{"frequency_cm-1": 68, "symmetry": "Bg", "allowed_in": "Raman", "gruneisen_parameter": 1.8, "slope_cm-1_per_GPa": 1.7, "kinetic_energy_and_motion": "La 95%"}, {"frequency_cm-1": 72, "symmetry": "Ag", "allowed_in": "Raman", "gruneisen_parameter": 2.6, "slope_cm-1_per_GPa": 2.6, "kinetic_energy_and_motion": "La 95%"}, {"frequency_cm-1": 79, "symmetry": "Bu", "allowed_in": "infrared", "gruneisen_parameter": 2.4, "slope_cm-1_per_GPa": 2.6, "kinetic_energy_and_motion": "La 91%"}, {"frequency_cm-1": 82, "symmetry": "Ag", "allowed_in": "Raman", "gruneisen_parameter": 2.4, "slope_cm-1_per_GPa": 2.7, "kinetic_energy_and_motion": "La 96%"}, {"frequency_cm-1": 84, "symmetry": "Au", "allowed_in": "infrared", "gruneisen_parameter": 1.4, "slope_cm-1_per_GPa": 1.6, "kinetic_energy_and_motion": "La 88%"}, {"frequency_cm-1": 104, "symmetry": "Bg", "allowed_in": "Raman", "gruneisen_parameter": 1.5, "slope_cm-1_per_GPa": 2.1, "kinetic_energy_and_motion": "La 92%"}, {"frequency_cm-1": 119, "symmetry": "Bu", "allowed_in": "infrared", "gruneisen_parameter": 2.6, "slope_cm-1_per_GPa": 4.3, "kinetic_energy_and_motion": "S 85%, La 15%; shifts S₂ groups"}, {"frequency_cm-1": 123, "symmetry": "Au", "allowed_in": "infrared", "gruneisen_parameter": 1.7, "slope_cm-1_per_GPa": 3.0, "kinetic_energy_and_motion": "S 85%, La 15%; shifts S₂ groups"}, {"frequency_cm-1": 133, "symmetry": "Bu", "allowed_in": "infrared", "gruneisen_parameter": 1.6, "slope_cm-1_per_GPa": 3.0, "kinetic_energy_and_motion": "S 91%; shifts S₂ groups"}, {"frequency_cm-1": 146, "symmetry": "Au", "allowed_in": "infrared", "gruneisen_parameter": 2.6, "slope_cm-1_per_GPa": 5.2, "kinetic_energy_and_motion": "S 76%, La 24%"}, {"frequency_cm-1": 151, "symmetry": "Bg", "allowed_in": "Raman", "gruneisen_parameter": 1.9, "slope_cm-1_per_GPa": 3.9, "kinetic_energy_and_motion": "La 81%, S 19%"}, {"frequency_cm-1": 151, "symmetry": "Bu", "allowed_in": "infrared", "gruneisen_parameter": 3.0, "slope_cm-1_per_GPa": 6.2, "kinetic_energy_and_motion": "S 87%; stretches La–S"}, {"frequency_cm-1": 154, "symmetry": "Au", "allowed_in": "infrared", "gruneisen_parameter": 2.1, "slope_cm-1_per_GPa": 4.4, "kinetic_energy_and_motion": "La 63%, S 37%"}, {"frequency_cm-1": 155, "symmetry": "Ag", "allowed_in": "Raman", "gruneisen_parameter": 1.5, "slope_cm-1_per_GPa": 3.2, "kinetic_energy_and_motion": "La 88%"}, {"frequency_cm-1": 163, "symmetry": "Ag", "allowed_in": "Raman", "gruneisen_parameter": 2.5, "slope_cm-1_per_GPa": 5.5, "kinetic_energy_and_motion": "S 88%; stretches La–S"}, {"frequency_cm-1": 169, "symmetry": "Au", "allowed_in": "infrared", "gruneisen_parameter": 1.6, "slope_cm-1_per_GPa": 3.8, "kinetic_energy_and_motion": "S 83%, La 17%; shifts S₂ groups"}, {"frequency_cm-1": 191, "symmetry": "Bg", "allowed_in": "Raman", "gruneisen_parameter": 1.78, "slope_cm-1_per_GPa": 4.7, "kinetic_energy_and_motion": "S 82%, La 18%; stretches La–S"}, {"frequency_cm-1": 197, "symmetry": "Bu", "allowed_in": "infrared", "gruneisen_parameter": 2.21, "slope_cm-1_per_GPa": 6.0, "kinetic_energy_and_motion": "S 71%, La 29%; stretches La–S"}, {"frequency_cm-1": 205, "symmetry": "Au", "allowed_in": "infrared", "gruneisen_parameter": 1.87, "slope_cm-1_per_GPa": 5.2, "kinetic_energy_and_motion": "S 85%, La 15%; stretches La–S"}, {"frequency_cm-1": 214, "symmetry": "Bg", "allowed_in": "Raman", "gruneisen_parameter": 1.37, "slope_cm-1_per_GPa": 4.0, "kinetic_energy_and_motion": "S 96%"}, {"frequency_cm-1": 224, "symmetry": "Au", "allowed_in": "infrared", "gruneisen_parameter": 1.73, "slope_cm-1_per_GPa": 5.3, "kinetic_energy_and_motion": "S 93%; stretches La–S"}, {"frequency_cm-1": 235, "symmetry": "Bu", "allowed_in": "infrared", "gruneisen_parameter": 1.76, "slope_cm-1_per_GPa": 5.7, "kinetic_energy_and_motion": "S 93%; stretches La–S"}, {"frequency_cm-1": 237, "symmetry": "Ag", "allowed_in": "Raman", "gruneisen_parameter": 1.16, "slope_cm-1_per_GPa": 3.8, "kinetic_energy_and_motion": "S 100%"}, {"frequency_cm-1": 244, "symmetry": "Ag", "allowed_in": "Raman", "gruneisen_parameter": 1.45, "slope_cm-1_per_GPa": 4.9, "kinetic_energy_and_motion": "S 96%; stretches La–S"}, {"frequency_cm-1": 249, "symmetry": "Ag", "allowed_in": "Raman", "gruneisen_parameter": 1.68, "slope_cm-1_per_GPa": 5.8, "kinetic_energy_and_motion": "S 96%; turns S₂ groups"}, {"frequency_cm-1": 251, "symmetry": "Bg", "allowed_in": "Raman", "gruneisen_parameter": 1.87, "slope_cm-1_per_GPa": 6.4, "kinetic_energy_and_motion": "S 94%; turns S₂ groups"}, {"frequency_cm-1": 261, "symmetry": "Bu", "allowed_in": "infrared", "gruneisen_parameter": 1.12, "slope_cm-1_per_GPa": 4.0, "kinetic_energy_and_motion": "S 100%; stretches La–S"}, {"frequency_cm-1": 264, "symmetry": "Bg", "allowed_in": "Raman", "gruneisen_parameter": 1.11, "slope_cm-1_per_GPa": 4.0, "kinetic_energy_and_motion": "S 98%; turns S₂ groups"}, {"frequency_cm-1": 282, "symmetry": "Au", "allowed_in": "infrared", "gruneisen_parameter": 1.15, "slope_cm-1_per_GPa": 4.5, "kinetic_energy_and_motion": "S 97%; stretches La–S"}, {"frequency_cm-1": 285, "symmetry": "Ag", "allowed_in": "Raman", "gruneisen_parameter": 1.32, "slope_cm-1_per_GPa": 5.2, "kinetic_energy_and_motion": "S 100%; turns S₂ groups"}, {"frequency_cm-1": 294, "symmetry": "Bg", "allowed_in": "Raman", "gruneisen_parameter": 1.05, "slope_cm-1_per_GPa": 4.2, "kinetic_energy_and_motion": "S 98%; stretches La–S"}, {"frequency_cm-1": 408, "symmetry": "Bg", "allowed_in": "Raman", "gruneisen_parameter": -0.22, "slope_cm-1_per_GPa": -1.2, "kinetic_energy_and_motion": "S 100%; stretches S–S"}, {"frequency_cm-1": 421, "symmetry": "Ag", "allowed_in": "Raman", "gruneisen_parameter": -0.27, "slope_cm-1_per_GPa": -1.6, "kinetic_energy_and_motion": "S 100%; stretches S–S"}], "bulk_modulus_GPa": 73, "percent_change_of_axes_for_1_percent_of_volume": {"a": 0.25, "b": 0.36, "c": 0.39}}, "ground_state": {"method": "r²SCAN", "program": "dft", "energy_above_hull_meV_per_atom": 0, "magnetic_order": "none"}, "notes_on_the_results": {"notes": ["A separate calculation of its harmonic spectrum, by frozen waves, found no imaginary mode at its own wavevectors.", "The remaining notes are on the crystal's structure and ground state.", "At its size, the gap in r²SCAN is typically 20 to 40% too narrow, by our tests, and can be under half the real one."]}, "run_times": {"this_property": ["r²SCAN relaxation in a fixed cell, 7 runs (12 atoms, 150 k-points): from 11 s (1 step) to 30 s (4 steps) on 16 vCPUs (Intel Xeon), summing to 2.3 min.", "r²SCAN DFPT Γ-point phonons with their ground state, 3 runs (12 atoms, 80 k-points): 34 to 38 s each on 16 vCPUs (Intel Xeon), summing to 1.8 min.", "Together these used 66 vCPU-minutes."]}}